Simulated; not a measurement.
{"formula": "Sc3TaN4", "space_group": "Cmmm", "property": "plasma frequency and Fermi velocity", "method": {"name": "r²SCAN", "program": "The DFT code and BoltzTraP2 26.3.1", "known_error": "In our tests on 28 metals, its plasma frequencies missed the measured ones by 13% in the median and were mostly too high, most of all in the magnets Fe and FeSn, at 1.7 and 2.6 times the measured."}, "notes": ["BoltzTraP2 interpolated the bands from 6975 irreducible k-points. The sums over the Fermi surface are at 300 K, without spin–orbit coupling. The plasma frequency is Drude's, unscreened. All electrons are taken to have one mean free path λ, which isn't calculated. Correlations that make electrons heavier are left out."], "structure": {"cell": {"a": 6.318, "b": 8.891, "c": 3.138}, "sites": [["Sc", "2a", 0, 0, 0], ["Sc", "4f", 0.25, 0.25, 0.5], ["Ta", "2b", 0.5, 0, 0], ["N", "4h", 0.2576, 0, 0.5], ["N", "4i", 0, 0.2563, 0]], "relaxed_in": "r²SCAN", "starting_structure": "a calculated one from the Alexandria database"}, "values": {"plasma_frequency_eV": 5.62, "rms_fermi_velocity_1e5_m_per_s": 7.76, "resistivity_times_mean_free_path_1e-16_ohm_m2": 12.6, "lowest_plasma_frequency_eV": 5.22, "highest_plasma_frequency_eV": 5.83, "resistivity_times_mean_free_path_along_best_axis_1e-16_ohm_m2": 11.9, "resistivity_times_mean_free_path_along_worst_axis_1e-16_ohm_m2": 14.2}, "ground_state": {"method": "r²SCAN", "program": "dft", "energy_above_hull_meV_per_atom": 35, "magnetic_order": "none"}, "notes_on_the_results": {"notes": ["The plasma frequency is 5.83 eV along b, 5.78 along c and 5.22 along a, with a root mean square of 5.62.", "The resistivity times λ is 11.9 × 10⁻¹⁶ Ω m² along c, 11.9 along b and 14.2 along a, with a harmonic mean of 12.6."]}, "run_times": {"this_property": ["r²SCAN single point with band energies (8 atoms, 540 k-points, bands at 152 k-points): 14 s on 4 vCPUs (AMD EPYC).", "r²SCAN single point with band energies, 10 runs (8 atoms, 540 k-points): from 6 s (bands at 320 k-points) to 23 s (bands at 2,325 k-points) on 16 vCPUs (AMD EPYC), summing to 2.1 min.", "BoltzTraP2, band interpolation and Boltzmann transport, 4 runs (8 atoms, 3 bands): from 6 s (152 irreducible k-points) to 43 s (2,533 irreducible k-points) on 4 vCPUs (AMD EPYC), summing to 66 s.", "BoltzTraP2, band interpolation and Boltzmann transport (8 atoms, 3 bands, 6,975 irreducible k-points): 2.5 min on 32 vCPUs (Intel Xeon).", "Together these used 2.0 vCPU-hours."]}}